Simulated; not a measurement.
{"fragment": "Rh(CH2CHCH2)3", "formula": "RhC9H15", "covered_by": "NH*, 14 in the cell, or 7.9 a nm²", "face": "Rh(211)", "about": "Part of a network of reactions for the thermal atomic layer deposition of Rh on itself. The slab was cut from the crystal at rev-vdW-DF2's lattice (a = 3.811 Å), and is 8.4 Å thick, with its lowest 50% of atoms held. It has (111) terraces three atoms wide, between (100) steps. In rev-vdW-DF2's tests of this slab with Cl, CO and an adatom, a finer k-mesh than the energies' moved an energy of adsorption by up to 0.02 eV (1.3%), a wider cell (where the site was the same) by 0.006 eV (0.4%), and more held layers by 0.03 eV (1.7%), where the percentages are of those energies' mean size. The clean slab has no moment in rev-vdW-DF2, but r²SCAN+rVV10 has a magnetic state that is 2 meV an atom lower, which isn't used.", "method": "Plane-wave PAW DFT in our DFT code. rev-vdW-DF2 made the structures and vibrations, from starts that learned potentials proposed, and r²SCAN+rVV10, optB88-vdW and RPBE are single points on those structures. optB88-vdW is close kin to rev-vdW-DF2, so their agreement shows little. RPBE has no dispersion, so it binds large fragments too weakly, to the slab and to each other. A star marks what is adsorbed. Energies are electronic, with no zero-point energy unless they say so. PET-MAD ran with D3 dispersion. The slab is Rh120, with its lowest 60 atoms held, in a cell of 1.78 nm² by 27.5 Å, with a dipole correction. Its k-mesh is 2×2 shifted for structures and 2×2 shifted for energies, which are extrapolated from a Gaussian smearing of 0.2 eV. Each energy had a search for lower electronic states. rev-vdW-DF2's also tested for a magnet, and the other methods have spin only where it found one. In a bond or a structure the slab's atoms are marked (s) and the layer's (l), and z is from the slab's highest atom under the layer alone. Atoms count as bonded within 1.22 times the sum of their covalent radii plus 0.1 Å, and hollows of different stacking aren't told apart. Wavenumbers are with the slab held still, so by the reduced mass the stretch of a bond to one of its atoms is too low, by up to about half where that atom is much the lighter. The layer is held still too, so the stretch of a heavy atom's bond to one of its light atoms can be several times too low. The layer's copies are spectators, and whatever the equation names is added to them. Every structure has that same count, which stay whole on the slab but are arranged anew, and its energy is taken against the layer alone, as its own search arranged it, which needn't be the lowest way. What is added can squeeze the spectators into the rest of a small cell, which can cost more than on a wide face at this coverage. Only a metal atom that is added, bare or in a complex, may bond to spectators, and not if one of its ligands is their like. Any other bond to one counts as another species, and so as another step. Whether such a layer would form, or last at a process's temperature, isn't tested here.", "the_layer_alone_in_rev-vdW-DF2": {"copies_by_their_bonds": {"N to 3 Rh": 10, "N to 4 Rh": 4}}, "known_errors": ["Against 9 binding energies of H, O and small molecules on Ru, Rh and Ir, derived from measurements, the mean absolute error was 0.33 eV (29% of the mean size) in rev-vdW-DF2, 0.49 (43%) in r²SCAN+rVV10, 0.33 (29%) in optB88-vdW and 0.29 (25%) in RPBE. In rev-vdW-DF2, all of them were too strong. RPBE's error is mostly that of NH₃ and two alkanes, which it binds too weakly or not at all. In rev-vdW-DF2, 7 differences between them of over 0.2 eV (0.61 on average) were 25% off, and 100% had the right sign. So rev-vdW-DF2 missed our pass mark (0.2 eV and 25%, with differences under 50% off and 85% right in sign). Trends between faces are barely tested. No measured case had a halogen, a precursor or a large ligand, or was on Mo or a compound.", "In all 26 whole reactions that were checked against tabulated enthalpies (of metal halides, carbonyls and RuO₄), all four methods put the way from the gaseous precursor to the film too far uphill, by a mean 1.6 to 1.9 eV a molecule (47% to 57% of the mean size). Their spread doesn't show this error, and how it's shared among the steps is unknown.", "That check is of clean faces. Among spectators only two values were checked, water's binding among O on Ru and CO's barrier to burning among O on Rh (with 0.44 of a layer, against the measured 0.5), and the mean absolute error was 0.18 eV (20% of the mean size) in rev-vdW-DF2, 0.33 (37%) in r²SCAN+rVV10, 0.18 (21%) in optB88-vdW and 0.27 (30%) in RPBE. These are too few for a pass.", "A lower arrangement may exist. A fragment that is no step's reactant has seldom had such a start.", "Of 161 random states and tops on covered faces, a search twice as long from another seed found one lower by over 0.1 eV for 29 (18%), by 1.12 eV at most, and only a higher one for 25. It found one for 1 of the 2 that had none.", "In 14 random cases with no spin in the narrower cells, VASP's r²SCAN+rVV10 gave the saddles' heights over their two ends within 0.008 eV of this program's on average (1.0% of their mean size), and 0.04 eV at worst."], "search": "The learned potential PET-MAD relaxed 56 starts, and then 64 changes to the lowest. The starts brought the free molecule down onto the layer or into a hole in it, or took its poses from the clean face, so a lower form may lie behind a barrier. Some were set aside, as two spectators came within bonding distance (7 starts). Another learned potential relaxed the lowest again. DFT relaxed 5 of the proposed structures. The given state is from one that was taken from the path of a step.", "reaction": "Rh(CH2CHCH2)3(g) → Rh(CH2CHCH2)3*", "its_energy_eV": {"covered": {"rev-vdW-DF2": -1.71, "r²SCAN+rVV10": -2.24, "optB88-vdW": -1.86, "RPBE": 1.02, "range": "3.26 eV, 191% of their mean size (0.53 eV without RPBE)", "signs": "differ, but only by RPBE's"}, "clean": {"rev-vdW-DF2": -4.3, "r²SCAN+rVV10": -4.99, "optB88-vdW": -4.16, "RPBE": -1.69}}, "rise_from_the_clean_face_eV": {"rev-vdW-DF2": 2.59, "r²SCAN+rVV10": 2.75, "optB88-vdW": 2.3, "RPBE": 2.71, "range": "0.45 eV, 17% of their mean size (0.45 eV without RPBE)", "signs": "agree"}, "entrance": "PET-MAD pressed the molecule through the layer onto the slab and lifted it off in several ways, and DFT relaxed only the highest point of the lowest one or two, with the height of its centre held and springs that keep its bonds from stretching far, which can raise it. A point whose layer then moved by over 0.8 Å is passed over, so the easiest way in may be lower. It lay 2.9 Å from the slab, and at -0.04 eV against the free molecule in rev-vdW-DF2. So no clear barrier over the gas was seen, but the potential may hide one further in.", "in_rev-vdW-DF2": {"bonded": "Rh to 5 Rh; C to 1 Rh (×6)", "bonded_on_the_clean_face": "Rh to 5 Rh; C to 1 Rh (×3); C to 2 Rh (×3); H to 1 Rh (×2)", "bonds_to_the_slab_Å": {"Rh1–Rh(s)": [2.6, 2.75, 2.81, 2.87, 2.9], "C5–Rh(s)": [2.27], "C7–Rh(s)": [2.13], "C10–Rh(s)": [2.07], "C13–Rh(s)": [2.2], "C21–Rh(s)": [2.18], "C23–Rh(s)": [2.16]}, "own_bonds_Å": {"Rh1–C2": 2.19, "C2–C5": 1.48, "C5–C7": 1.42, "C10–C13": 1.47, "Rh1–C15": 2.1, "C13–C15": 1.47, "Rh1–C18": 2.1, "C18–C21": 1.48, "C21–C23": 1.41}, "bader_charge_e": -0.39, "bader_charges_e": {"Rh1": 0.3, "C2": -0.08, "C5": -0.05, "C7": -0.1, "C10": -0.09, "C13": -0.07, "C15": -0.07, "C18": -0.07, "C21": -0.09, "C23": -0.1}, "work_function_eV": {"the_layer_alone": 3.48, "with_it": 3.75}, "wavenumbers_cm-1": "74 97 115 130 132 159 161 187 197 217 246 267 289 338 339 362 389 417 426 437 492 516 535 589 673 679 685 706 737 746 829 869 870 899 914 924 933 940 987 996 1004 1018 1044 1057 1088 1127 1148 1167 1186 1203 1206 1306 1344 1358 1383 1395 1403 1406 1444 1463 2912 2924 2926 2930 2951 2973 2976 2987 2995 3007 3026 3051 3057 3079 3109", "to_the_nearest_spectators_Å": ["H3–H(l) 1.90", "H20–H(l) 2.08", "H6–N(l) 2.32"], "structure_Å": "Rh1 0.00 0.00 0.75; C2 1.76 0.36 1.99; H3 2.04 1.42 1.90; H4 1.36 0.19 3.00; C5 2.96 -0.50 1.84; H6 2.76 -1.57 1.97; C7 4.29 -0.09 2.11; H8 4.48 0.95 2.39; H9 5.00 -0.82 2.52; C10 -0.64 -3.79 1.57; H11 -0.86 -4.57 2.31; H12 0.44 -3.74 1.36; C13 -1.23 -2.48 1.85; H14 -2.17 -2.52 2.43; C15 -0.30 -1.42 2.27; H16 -0.66 -0.86 3.14; H17 0.71 -1.82 2.46; C18 -0.68 1.47 2.09; H19 -0.46 1.12 3.11; H20 -0.07 2.37 1.89; C21 -2.12 1.73 1.89; H22 -2.43 2.78 1.98; C23 -3.12 0.74 1.98; H24 -4.16 1.05 2.14; H25 -2.88 -0.26 2.33; Rh(s) -0.54 1.37 -1.71; Rh(s) -0.02 -1.23 -1.71; Rh(s) 1.85 0.48 -1.01; Rh(s) -2.04 -1.75 -0.07; Rh(s) -2.60 0.98 -0.09; Rh(s) 4.27 -0.30 0.00; Rh(s) -1.56 -4.33 -0.21; H(l) 2.07 3.31 1.69; H(l) -0.68 4.08 0.87; N(l) 2.94 -3.33 0.48"}, "doubts": ["Some of these results are doubtful; see the notes after them."], "notes_on_the_results": {"doubts": ["In rev-vdW-DF2 1 of 5 starts of Rh(CH2CHCH2)3* didn't stay as they were. The lowest of those became Rh(CH2CHCH2)2* + CH2CHCH2*, 0.60 eV above the given state, which may be short-lived.", "In rev-vdW-DF2 2 of 4 starts of Rh(CH2CHCH2)3* on the clean face didn't stay as they were. The lowest of those became Rh(CH2CHCH2)2* + CH2CHCH2*, 0.73 eV below the given state, which may be short-lived.", "On PET-MAD 13 of 112 starts of Rh(CH2CHCH2)3* on the clean face broke up, so it may split as it lands. Its state is only the lowest that stayed whole."]}, "run_times": ["a search for a fragment's layers with the learned potential PET-MAD (200 atoms): 6,459 s on 16 vCPUs (Intel Xeon).", "anneals by molecular dynamics, and relaxations with a learned potential, and not DFT (148 atoms): 104 s on one shared H100.", "relaxations with a learned potential, and not DFT, 2 runs (148 to 173 atoms): 1 to 2 s each on one shared H100.", "rev-vdW-DF2 relaxation of a slab in our DFT code, 9 runs (148 to 173 atoms): 178 to 3,581 s each on 16 vCPUs (AMD EPYC, Intel Xeon).", "rev-vdW-DF2 single point on a slab in our DFT code, with a search for lower electronic states, 5 runs (148 to 173 atoms): 104 to 1,131 s each on 16 vCPUs (AMD EPYC, Intel Xeon).", "a search for a fragment's poses with the learned potential PET-MAD (145 atoms): 4,305 s on 16 vCPUs (Intel Xeon).", "a search for a fragment's poses among spectators with the learned potential PET-MAD (173 atoms): 3,968 s on 16 vCPUs (Intel Xeon).", "r²SCAN+rVV10 single point on a slab in our DFT code, with a search for lower electronic states, 3 runs (148 to 173 atoms): 325 to 599 s each on 16 vCPUs (AMD EPYC, Intel Xeon).", "optB88-vdW single point on a slab in our DFT code, with a search for lower electronic states, 3 runs (148 to 173 atoms): 132 to 304 s each on 16 vCPUs (Intel Xeon).", "RPBE single point on a slab in our DFT code, with a search for lower electronic states, 3 runs (148 to 173 atoms): 94 to 241 s each on 16 vCPUs (AMD EPYC, Intel Xeon).", "rev-vdW-DF2 force constants of an adsorbate by finite differences in our DFT code, 5 runs (173 atoms): 1,630 to 3,428 s each on 16 vCPUs (AMD EPYC, Intel Xeon).", "rev-vdW-DF2 relaxation with a molecule's height held in our DFT code, with the learned potential PET-MAD choosing the steps (173 atoms): 1,040 s on 16 vCPUs (Intel Xeon)."]}